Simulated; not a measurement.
{"fragment": "CH3CH", "formula": "C2H4", "face": "HfN(100)", "about": "Part of a network of reactions for the thermal atomic layer deposition of HfN on itself. The slab was cut from the crystal at rev-vdW-DF2's lattice (a = 4.529 Å), and is 6.9 Å thick, with its lowest 50% of atoms held and Hf and N outermost. In rev-vdW-DF2 it had the lowest surface energy of 6 endings with the film's own formula, of 6 low-index faces that aren't polar, each in its smallest cell. In rev-vdW-DF2's tests of this slab with Cl, CO and an adatom, a finer k-mesh than the energies' moved an energy of adsorption by up to 0.02 eV (1.1%), a wider cell (where the site was the same) by 0.01 eV (0.6%), and more held layers by 0.07 eV (3.0%), where the percentages are of those energies' mean size. Its low work function can bring the program's warning of density in the vacuum, but 7.5 Å more vacuum moved the energies of NH₃, NH₂ and Br by at most 0.001 eV (0.1% of their binding). Vibrations are taken on a rigid slab, so by the reduced mass the stretch of a bond to one of its N, other than H's, can be a quarter or more too low.", "method": "Plane-wave PAW DFT. rev-vdW-DF2 made the structures and vibrations, from starts that learned potentials proposed, and r²SCAN+rVV10, optB88-vdW and RPBE are single points on those structures. optB88-vdW is close kin to rev-vdW-DF2, so their agreement shows little, and RPBE has no dispersion, so it binds large fragments too weakly. A star marks what is adsorbed. Each fragment is alone in its cell on a clean face, where a film that grows is crowded and rough. Energies are electronic, with no zero-point energy unless they say so. The slab is Hf40N40, with its lowest 40 atoms held, in a cell of 1.03 nm² by 25 Å, with a dipole correction. Its k-mesh is 2×2 shifted for structures and 3×3 for energies, which are extrapolated from a Gaussian smearing of 0.2 eV. Each energy had a search for lower electronic states. rev-vdW-DF2's also tested for a magnet, and the other methods have spin only where it found one. Free molecules and solids were relaxed in rev-vdW-DF2 too, in cells and meshes of their own, and each method has one cutoff for them and the slab. Atoms count as bonded within 1.22 times the sum of their covalent radii plus 0.1 Å, and hollows of different stacking aren't told apart. Wavenumbers are with the slab held still, so by the reduced mass the stretch of a bond to one of its atoms is too low, by up to about half where that atom is much the lighter.", "search": "The learned potential PET-MAD relaxed 40 starts, which were made by docking it at random sites. It then tried 16 changes to the lowest. Another learned potential relaxed 96 more starts. DFT relaxed 3 of the proposed structures.", "known_errors": ["Against 9 binding energies of H, O and small molecules on Ru, Rh and Ir, derived from measurements, the mean absolute error was 0.33 eV (29% of the mean size) in rev-vdW-DF2, 0.49 (43%) in r²SCAN+rVV10, 0.33 (29%) in optB88-vdW and 0.29 (25%) in RPBE. In rev-vdW-DF2, all of them were too strong. RPBE's error is mostly that of NH₃ and two alkanes, which it binds too weakly or not at all. In rev-vdW-DF2, 7 differences between them of over 0.2 eV (0.61 on average) were 25% off, and 100% had the right sign. So rev-vdW-DF2 missed our pass mark (0.2 eV and 25%, with differences under 50% off and 85% right in sign). Trends between faces are barely tested. No measured case had a halogen, a precursor or a large ligand, or was on Mo or a compound.", "A random 75 early fragments were searched again, about three times as hard and from another seed. In rev-vdW-DF2 that found a state over 0.1 eV lower (3% of a mean formation energy) in 6 of them, by at most 0.8 eV. The larger ones among them had had about 50 to 65 starts on PET-MAD, where later ones have 112."], "formation_energy_eV": {"reaction": "2 CH4(g) → CH3CH* + 2 H2(g)", "rev-vdW-DF2": 1.85, "r²SCAN+rVV10": 1.72, "optB88-vdW": 1.68, "RPBE": 2.4, "range": "0.72 eV, 38% of their mean size (0.17 eV without RPBE)", "signs": "agree"}, "in_rev-vdW-DF2": {"bonded": "C to 2 Hf", "bonds_to_the_slab_Å": {"C1–Hf(s)": [2.33, 2.33]}, "own_bonds_Å": {"C1–H2": 1.11, "C1–C3": 1.53, "C3–H4": 1.11, "C3–H5": 1.11, "C3–H6": 1.11}, "bader_charge_e": -0.99, "bader_charges_e": {"C1": -0.8, "H2": -0.06, "C3": 0.02, "H4": -0.03, "H5": -0.03, "H6": -0.08}, "work_function_eV": {"clean": 2.87, "with_it": 3.28}, "d_band_centre_of_the_bonded_atoms_when_clean_eV": 1.44, "largest_move_of_a_slab_atom_Å": 0.26, "wavenumbers_cm-1": "110 120 194 252 282 432 581 895 972 983 1167 1328 1411 1441 2818 2849 2878 2888", "structure_Å": "C1 0.00 0.00 1.86; H2 0.32 -0.95 2.35; C3 -0.35 1.06 2.90; H4 0.50 1.33 3.57; H5 -1.18 0.77 3.57; H6 -0.67 2.02 2.43; Hf(s) 1.45 0.47 0.10; Hf(s) -1.44 -0.49 0.10"}, "run_times": ["a search for a fragment's poses with the learned potential PET-MAD (86 atoms): 145 s on 16 vCPUs (AMD EPYC).", "relaxations with a learned potential, and not DFT (86 atoms): 6 s on one shared H100.", "rev-vdW-DF2 relaxation of a slab, 4 runs (80 to 86 atoms): 41 to 411 s each on 16 vCPUs (AMD EPYC, Intel Xeon).", "rev-vdW-DF2 single point on a slab, with a search for lower electronic states, 3 runs (80 to 86 atoms): 50 to 712 s each on 16 vCPUs (AMD EPYC, Intel Xeon).", "r²SCAN+rVV10 single point on a slab, with a search for lower electronic states, 2 runs (80 to 86 atoms): 185 to 283 s each on 16 vCPUs (AMD EPYC, Intel Xeon).", "optB88-vdW single point on a slab, with a search for lower electronic states, 2 runs (80 to 86 atoms): 68 to 134 s each on 16 vCPUs (AMD EPYC).", "RPBE single point on a slab, with a search for lower electronic states, 2 runs (80 to 86 atoms): 60 to 239 s each on 16 vCPUs (AMD EPYC, Intel Xeon).", "rev-vdW-DF2 force constants of an adsorbate by finite differences in the DFT code (86 atoms): 922 s on 16 vCPUs (AMD EPYC)."]}